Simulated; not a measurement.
{"formula": "GePTe", "space_group": "Pnna", "property": "relaxed structure and formation energy", "method": {"name": "r²SCAN+rVV10", "program": "dft", "known_error": "On layered crystals in our tests, it missed measured formation enthalpies by 0.08 eV per atom and volumes by 1.9% on average. Its competing phases and elements may have used any of our builds. Put on one zero, their energies agreed within 0.13 meV per atom in nine of ten, but about one magnetic run in fifty ended in another state."}, "notes": ["The values with spin–orbit coupling rest on a further run, with no atom moved. All the others leave it out.", "The hull is built from a list of measured and predicted phases of these elements, in the same method. Most of those were relaxed by a learned potential and then loosely by DFT, which in a few left the potential's cell as it was.", "A label such as Ge1 counts that element's sites, in the structure's order.", "Our list of phases has no other structure of this formula, so none was compared.", "Without spin–orbit coupling, a narrow gap in r²SCAN+rVV10 of a compound of Sb, Te, Hg or Tl can be too wide as well as too narrow."], "caution": "Some of these results are doubtful; see the notes after them.", "structure": {"cell": {"a": 5.113, "b": 10.127, "c": 13.386}, "sites": [["Ge", "4c", 0.25, 0, 0.2173], ["Ge", "4d", 0.7279, 0.25, 0.25], ["P", "8e", 0.0811, 0.5685, 0.8321], ["Te", "8e", 0.068, 0.6801, 0.3981]], "relaxed_in": "r²SCAN+rVV10", "before_relaxation": {"source": "a guess, made by putting other elements into a known structure and scaling its cell", "space_group": "Pnna", "cell": {"a": 5.384, "b": 10.761, "c": 12.431}, "sites": [["Ge", "4c", 0.25, 0, 0.236], ["Ge", "4d", 0.7127, 0.25, 0.25], ["P", "8e", 0.0781, 0.5852, 0.8718], ["Te", "8e", 0.0712, 0.6565, 0.3909]]}}, "values": {"formation_energy_eV_per_atom": -0.001, "energy_above_hull_meV_per_atom": 45, "cohesive_energy_eV_per_atom": 3.37, "band_gap_eV": 1.16, "gap_is_direct": false, "least_direct_gap_eV": 1.24, "density_g_per_cm3": 4.43, "volume_Å3_per_atom": 28.88, "magnetic_order": "none", "formation_energy_with_spin_orbit_eV_per_atom": 0.001, "band_gap_with_spin_orbit_eV": 1.15, "least_direct_gap_with_spin_orbit_eV": 1.24, "dimensions_of_bonding": 2, "is_polar": false, "nearest_neighbours_Å": {"P–P": 2.22, "Ge–P": 2.35, "Ge–Te": 2.56}, "neighbours": {"Ge1": "2 P at 2.39 Å and 2 Te at 2.56 Å [GeP₂Te₂ tetrahedron, angles 100 to 116°]", "Ge2": "2 P at 2.35 Å (131° apart) and 2 Te at 2.59 Å [GeP₂Te₂, with angles of 96, 109, 113 and 131°]", "P": "1 P at 2.22 Å and 2 Ge at 2.35 and 2.39 Å", "Te": "2 Ge at 2.56 and 2.59 Å (87° apart)"}, "shortest_distances_of_other_pairs_Å": {"Ge–Ge": 3.55}, "lowest_mixture_of_other_formulas": [{"formula": "GeTe", "space_group": "R-3m", "share_of_atoms": 0.667, "formation_energy_eV_per_atom": -0.069, "structure_is_from": "Alexandria"}, {"formula": "P", "share_of_atoms": 0.333}], "energy_above_that_mixture_meV_per_atom": 45}, "notes_on_the_results": {"notes": ["DFT reaches this structure both by itself and after a learned potential has taken the relaxation's first steps. No distortion of lower symmetry was looked for, except any that an order of spins or orbitals brings, so the crystal may be unstable against one.", "The crystal's relaxation moved far from the starting structure.", "Through its 2 P and 2 Te, each Ge shares corners with 4 Ge (Ge–Te/P–Ge 87 to 103°).", "The strongest bonds, judged by their lengths, form layers, and the shortest contact between those is Te–Te at 3.74 Å.", "The formation energy is relative to diamond Ge, black P (measured enthalpies usually start from red P or else from white P, which lies higher) and trigonal Te.", "No moments survive from a start with parallel spins.", "The band gap is indirect, from the zone-boundary point k = (0.5, 0, 0.5) to Γ. The least direct gap lies at Γ. Here k is in the reciprocal axes of the conventional cell."]}, "run_times": {"relaxation_and_ground_state": ["The learned potential PET-MAD, first guess at the structure, which DFT may not use (24 atoms): 19 s on 4 vCPUs (AMD EPYC).", "r²SCAN+rVV10 single point, 2 runs (24 atoms, 16 k-points, spin-polarised): 8 to 12 s each on 16 vCPUs (AMD EPYC).", "r²SCAN+rVV10 single point (24 atoms, 8 k-points): 19 s on 4 vCPUs (AMD EPYC).", "r²SCAN+rVV10 relaxation, 4 runs (24 atoms): from 6 s (8 k-points, 4 steps) to 19 s (16 k-points, 9 steps) on 16 vCPUs (AMD EPYC), summing to 55 s.", "r²SCAN+rVV10 single point with band energies, 3 runs (24 atoms, 16 k-points): from 5 s (bands at 7 k-points) to 17 s (bands at 37 k-points) on 16 vCPUs (AMD EPYC), summing to 32 s.", "r²SCAN+rVV10+SOC single point with band energies (24 atoms, 8 k-points, bands at 13 k-points): 26 s on 16 vCPUs (AMD EPYC).", "Together these used 38 vCPU-minutes."]}}